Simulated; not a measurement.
{"formula": "Ce4Pa3UN8", "space_group": "R-3m", "property": "orbital make-up of the electronic states", "method": {"name": "r²SCAN, with Löwdin's projections of the states", "program": "our DFT code", "known_error": "In our tests on 61 crystals, our DFT code and VASP agreed within 0.05 eV on a centre and 1 point on a share nine times in ten, but another choice of orbitals often changes a share by 10 to 60% of itself, and typically moves a centre by 0.1 eV, or by 0.3 for an early metal's d and 0.7 for a metal's p."}, "notes": ["Our DFT code projects the states on free atoms' orbitals, made orthogonal by Löwdin's method, and our own script averages over energy, so counts and shares are approximate.", "A shell's centre is the mean energy of the middle 80% of its filled states, over all its element's atoms, and its marks are the means around their 10% and 90% points. Its count includes its share of the bonds, so a formally empty shell has one too.", "What a shell has below the lowest energy that is counted, as in the 2s bands of N, O and F, is left out, so its count can be short.", "Energies are from the Fermi level, and states are counted down to −12 eV. A shell may have gaps between its marks, so its centre is a mean and needn't be a level. Weight in a distant band can pull a mark far out, and the centre too.", "In reality the 5f states of Pa and U are much changed by spin–orbit coupling and by correlation, which are left out, so their figures are only a rough guide.", "Densities of states are of both spins, and are converged to about 5%, except beside narrow peaks and in dips. Those at the Fermi level are averaged over about 0.1 eV, so beside a steep edge they take in its tail.", "The rest of the states lies in shells that aren't named, such as most elements' outer s, or in no orbital, as between the atoms. Most metals' empty p shells aren't projected on, so their neighbours' counts and shares take in part of that weight.", "The d shells of Ce, Pa and U are wide enough to take in part of the neighbours' states, so their weight in the filled states and at the Fermi level can be too high.", "These states are calculated without spin–orbit coupling, which would split Ce 4f.", "The remaining notes are on the crystal's structure and ground state.", "Few compounds of Pa have been made, so a missing competing phase is likelier than usual.", "r²SCAN leaves the 4f electron of trivalent Ce at the Fermi level, which can make an insulator a metal. A partly filled 4f shell has several states in r²SCAN, and a calculation can end in one that is up to 0.1 eV per atom above the lowest.", "A partly filled 5f shell has several states in r²SCAN, and a calculation can end in one that is up to 0.1 eV per atom above the lowest, with another gap and another ranking of the magnetic orders. In our tests, r²SCAN's volumes for metals with moments on uranium ran from 4% too small to 7% too large. In our tests against measurement, r²SCAN bound U₂N₃ too strongly, by 0.12 to 0.15 eV per atom, though it had UN's formation energy right.", "DFT can miss strong correlation in the 5f bands of protactinium and uranium, so the real states at the Fermi level may be quite different.", "r²SCAN can give a metal moments that are too large, or that the real one lacks, and can choose the wrong order."], "caution": "The crystal's structure or ground state is in some doubt; see the notes after the results.", "structure": {"cell": {"a": 7.087, "c": 17.309}, "sites": [["Ce", "3a", 0, 0, 0], ["Ce", "9e", 0.5, 0, 0], ["Pa", "9d", 0.5, 0, 0.5], ["U", "3b", 0, 0, 0.5], ["N", "6c", 0, 0, 0.2397], ["N", "18h", 0.164, 0.836, 0.5719]], "relaxed_in": "r²SCAN", "starting_structure": "a calculated one from the Alexandria database"}, "values": {"filled_shells": {"Ce 5d": {"electrons_per_atom": 1.8, "centre_eV": -2.44, "lower_mark_eV": -4.9, "upper_mark_eV": -0.4}, "Ce 4f": {"electrons_per_atom": 1.1, "centre_eV": -0.72, "lower_mark_eV": -3.4, "upper_mark_eV": -0.1}, "Pa 6d": {"electrons_per_atom": 2.0, "centre_eV": -3.58, "lower_mark_eV": -5.2, "upper_mark_eV": -0.7}, "Pa 5f": {"electrons_per_atom": 1.5, "centre_eV": -2.25, "lower_mark_eV": -4.4, "upper_mark_eV": -0.2}, "U 6d": {"electrons_per_atom": 1.9, "centre_eV": -3.76, "lower_mark_eV": -5.2, "upper_mark_eV": -0.9}, "U 5f": {"electrons_per_atom": 2.6, "centre_eV": -1.7, "lower_mark_eV": -4.0, "upper_mark_eV": -0.2}, "N 2p": {"electrons_per_atom": 3.8, "centre_eV": -3.82, "lower_mark_eV": -5.0, "upper_mark_eV": -2.6}}, "states_at_the_fermi_level_per_eV_per_atom": 0.63, "mean_states_per_eV_per_atom_in_ranges_from_the_fermi_level": {"−1.5 to 0 eV": 0.51, "−0.3 to 0 eV": 0.66, "0 to 0.3 eV": 0.9, "0 to 1.5 eV": 3.02}, "shares_at_the_fermi_level_percent": {"Ce 4f": 36, "Pa 5f": 20, "U 5f": 16, "Ce 5d": 14, "Pa 6d": 8, "U 6d": 2, "N 2p": 2, "the rest": 2}, "states_at_the_fermi_level_per_eV_per_atom_of_its_element": {"Ce 5d": 0.36, "Ce 4f": 0.89, "Pa 6d": 0.27, "Pa 5f": 0.67, "U 6d": 0.24, "U 5f": 1.57, "N 2p": 0.028}}, "ground_state": {"method": "r²SCAN", "program": "our DFT code", "energy_above_hull_meV_per_atom": 3, "magnetic_order": "ferrimagnetic"}, "notes_on_the_results": {"notes": ["Within 1.5 eV of the Fermi level the density of states, per eV and atom and averaged over about 0.1 eV, is highest (4.96) at +0.95 eV. Within 1.5 eV of the Fermi level it is lowest (0.18) at the lower end of that range.", "The remaining notes are on the crystal's structure and ground state.", "The ground state's moments on uranium are the spins alone, without the orbital moments that spin–orbit coupling brings. The real moments on uranium, and their order, may be quite different, and in many such metals they vanish."]}, "run_times": {"this_property": ["Our DFT code, r²SCAN single point with density of states (16 atoms, 6×6×6 k-mesh, 12×12×12 k-mesh for the density of states, spin-polarised): 2.3 min on 16 vCPUs (Intel Xeon)."]}}